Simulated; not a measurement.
{"series": "Responses to fields and strains: Al0.75Sc0.25N with 9 X on cation sites and 3 anion vacancies, in a cell of 48 formula units, stress-free", "what_changes": "the element X", "about": "These values are gathered from the members' own records, and the series may have further members that aren't given here. A pair of members is compared in the methods that have both. The methods disagree on it if two put it in opposite orders, each by more than any stated margin, and it's otherwise too close to tell if one is within that margin. Signs are counted likewise. A percentage is null where the mean size is within the margin. Agreement between methods doesn't show that they're right.", "quantities": [{"quantity": "the wurtzite phase's static permittivity along c", "methods_and_checks": ["DFT, for one domain at 0 K, from structures that the learned potential PET-MAD proposed. Each functional has its own relaxations. Against measurements, the static permittivity of stress-free cells in r²SCAN+rVV10 had errors of −35 to +15% (9 values) in AlN and its alloys."], "members": [{"member": "Mg", "r²SCAN+rVV10": 17.47, "r²SCAN": 16.08, "HSE06": 15.66}, {"member": "Ca", "r²SCAN+rVV10": 18.71, "r²SCAN": 18.71, "HSE06": 18.33}, {"member": "Zn", "r²SCAN+rVV10": 13.3, "r²SCAN": 13.23, "PBEsol": 14.19, "LDA": 13.94, "HSE06": 12.64}, {"member": "Be", "r²SCAN+rVV10": 14.22, "r²SCAN": 14.26, "PBEsol": 15.28, "LDA": 15.02, "HSE06": 13.97}], "agreement": {"margin": 0.05, "all methods": {"on_each_member's_sign": {"agree": 4, "disagree": 0}, "on_each_pair's_order": {"agree": 6, "disagree": 0}}, "r²SCAN against r²SCAN+rVV10": {"on_each_member's_sign": {"agree": 4, "disagree": 0}, "on_each_pair's_order": {"agree": 6, "disagree": 0}, "mean_difference": -0.355, "mean_absolute_difference_as_percent_of_the_mean_size": 2.4, "mean_absolute_difference_in_changes_between_members_as_percent_of_their_mean_size": 22.4}, "HSE06 against r²SCAN+rVV10": {"on_each_member's_sign": {"agree": 4, "disagree": 0}, "on_each_pair's_order": {"agree": 6, "disagree": 0}, "mean_difference": -0.775, "mean_absolute_difference_as_percent_of_the_mean_size": 4.9, "mean_absolute_difference_in_changes_between_members_as_percent_of_their_mean_size": 25.5}, "PBEsol against r²SCAN+rVV10": {"on_each_member's_sign": {"agree": 2, "disagree": 0}, "on_each_pair's_order": {"agree": 1, "disagree": 0}, "mean_difference": 0.975, "mean_absolute_difference_as_percent_of_the_mean_size": 7.1, "mean_absolute_difference_in_changes_between_members_as_percent_of_their_mean_size": 18.5}, "LDA against r²SCAN+rVV10": {"on_each_member's_sign": {"agree": 2, "disagree": 0}, "on_each_pair's_order": {"agree": 1, "disagree": 0}, "mean_difference": 0.72, "mean_absolute_difference_as_percent_of_the_mean_size": 5.2, "mean_absolute_difference_in_changes_between_members_as_percent_of_their_mean_size": 17.4}}}, {"quantity": "the wurtzite phase's e33, in C/m²", "methods_and_checks": ["DFT, for one domain at 0 K, from structures that the learned potential PET-MAD proposed. Each functional has its own relaxations. Against measurements, the constants e of stress-free cells in r²SCAN+rVV10 had errors of −13 to +24% (14 values) in AlN and its alloys."], "members": [{"member": "Mg", "r²SCAN+rVV10": 3.74, "r²SCAN": 3.25, "HSE06": 3.29}, {"member": "Ca", "r²SCAN+rVV10": 2.76, "r²SCAN": 2.57, "HSE06": 2.67}, {"member": "Zn", "r²SCAN+rVV10": 2.19, "r²SCAN": 2.08, "PBEsol": 2.27, "LDA": 2.4, "HSE06": 2.09}, {"member": "Be", "r²SCAN+rVV10": 2.55, "r²SCAN": 2.51, "PBEsol": 2.71, "LDA": 2.81, "HSE06": 2.56}], "agreement": {"margin": 0.015, "all methods": {"on_each_member's_sign": {"agree": 4, "disagree": 0}, "on_each_pair's_order": {"agree": 6, "disagree": 0}}, "r²SCAN against r²SCAN+rVV10": {"on_each_member's_sign": {"agree": 4, "disagree": 0}, "on_each_pair's_order": {"agree": 6, "disagree": 0}, "mean_difference": -0.208, "mean_absolute_difference_as_percent_of_the_mean_size": 7.4, "mean_absolute_difference_in_changes_between_members_as_percent_of_their_mean_size": 29.4}, "HSE06 against r²SCAN+rVV10": {"on_each_member's_sign": {"agree": 4, "disagree": 0}, "on_each_pair's_order": {"agree": 6, "disagree": 0}, "mean_difference": -0.157, "mean_absolute_difference_as_percent_of_the_mean_size": 5.8, "mean_absolute_difference_in_changes_between_members_as_percent_of_their_mean_size": 28.6}, "PBEsol against r²SCAN+rVV10": {"on_each_member's_sign": {"agree": 2, "disagree": 0}, "on_each_pair's_order": {"agree": 1, "disagree": 0}, "mean_difference": 0.12, "mean_absolute_difference_as_percent_of_the_mean_size": 5.1, "mean_absolute_difference_in_changes_between_members_as_percent_of_their_mean_size": 22.2}, "LDA against r²SCAN+rVV10": {"on_each_member's_sign": {"agree": 2, "disagree": 0}, "on_each_pair's_order": {"agree": 1, "disagree": 0}, "mean_difference": 0.235, "mean_absolute_difference_as_percent_of_the_mean_size": 9.9, "mean_absolute_difference_in_changes_between_members_as_percent_of_their_mean_size": 13.9}}}, {"quantity": "the wurtzite phase's d33 with its plane clamped, in pm/V", "methods_and_checks": ["DFT, for one domain at 0 K, from structures that the learned potential PET-MAD proposed. Each functional has its own relaxations. Against measurements, the constants d of stress-free cells in r²SCAN+rVV10 had errors of −22 to +28% (9 values) in AlN and its alloys."], "members": [{"member": "Mg", "note": "Its own record lists a doubt. The wurtzite phase's softest strain has a modulus of 9 GPa in r²SCAN+rVV10, 31 GPa in r²SCAN and 28 GPa in HSE06, so the constants d that involve it are uncertain.", "r²SCAN+rVV10": 48.68, "r²SCAN": 32.69, "HSE06": 34.31}, {"member": "Ca", "r²SCAN+rVV10": 18.6, "r²SCAN": 17.25, "HSE06": 17.78}, {"member": "Zn", "r²SCAN+rVV10": 11.87, "r²SCAN": 10.98, "PBEsol": 13.59, "LDA": 14.14, "HSE06": 11.13}, {"member": "Be", "r²SCAN+rVV10": 14.27, "r²SCAN": 14.0, "PBEsol": 17.25, "LDA": 17.39, "HSE06": 14.41}], "agreement": {"margin": 0.05, "all methods": {"on_each_member's_sign": {"agree": 4, "disagree": 0}, "on_each_pair's_order": {"agree": 6, "disagree": 0}}, "r²SCAN against r²SCAN+rVV10": {"on_each_member's_sign": {"agree": 4, "disagree": 0}, "on_each_pair's_order": {"agree": 6, "disagree": 0}, "mean_difference": -4.62, "mean_absolute_difference_as_percent_of_the_mean_size": 19.8, "mean_absolute_difference_in_changes_between_members_as_percent_of_their_mean_size": 41.5}, "HSE06 against r²SCAN+rVV10": {"on_each_member's_sign": {"agree": 4, "disagree": 0}, "on_each_pair's_order": {"agree": 6, "disagree": 0}, "mean_difference": -3.95, "mean_absolute_difference_as_percent_of_the_mean_size": 17.2, "mean_absolute_difference_in_changes_between_members_as_percent_of_their_mean_size": 38.0}, "PBEsol against r²SCAN+rVV10": {"on_each_member's_sign": {"agree": 2, "disagree": 0}, "on_each_pair's_order": {"agree": 1, "disagree": 0}, "mean_difference": 2.35, "mean_absolute_difference_as_percent_of_the_mean_size": 18.0, "mean_absolute_difference_in_changes_between_members_as_percent_of_their_mean_size": 52.5}, "LDA against r²SCAN+rVV10": {"on_each_member's_sign": {"agree": 2, "disagree": 0}, "on_each_pair's_order": {"agree": 1, "disagree": 0}, "mean_difference": 2.7, "mean_absolute_difference_as_percent_of_the_mean_size": 20.6, "mean_absolute_difference_in_changes_between_members_as_percent_of_their_mean_size": 35.4}}}, {"quantity": "the wurtzite phase's thickness coupling kt², in %", "methods_and_checks": ["DFT, for one domain at 0 K, from structures that the learned potential PET-MAD proposed. Each functional has its own relaxations. Against measurements, the coupling of stress-free cells in r²SCAN+rVV10 had errors of −4 to +94% (7 values) in AlN and its alloys."], "members": [{"member": "Mg", "r²SCAN+rVV10": 54.0, "r²SCAN": 42.7, "HSE06": 44.9}, {"member": "Ca", "r²SCAN+rVV10": 23.6, "r²SCAN": 21.1, "HSE06": 22.6}, {"member": "Zn", "r²SCAN+rVV10": 18.1, "r²SCAN": 16.3, "PBEsol": 19.7, "LDA": 21.6, "HSE06": 17.2}, {"member": "Be", "r²SCAN+rVV10": 22.5, "r²SCAN": 21.8, "PBEsol": 25.7, "LDA": 26.8, "HSE06": 23.0}], "agreement": {"margin": 0.15, "all methods": {"on_each_member's_sign": {"agree": 4, "disagree": 0}, "on_each_pair's_order": {"agree": 5, "disagree": 1}}, "r²SCAN against r²SCAN+rVV10": {"on_each_member's_sign": {"agree": 4, "disagree": 0}, "on_each_pair's_order": {"agree": 5, "disagree": 1}, "mean_difference": -4.07, "mean_absolute_difference_as_percent_of_the_mean_size": 13.8, "mean_absolute_difference_in_changes_between_members_as_percent_of_their_mean_size": 29.9}, "HSE06 against r²SCAN+rVV10": {"on_each_member's_sign": {"agree": 4, "disagree": 0}, "on_each_pair's_order": {"agree": 5, "disagree": 1}, "mean_difference": -2.63, "mean_absolute_difference_as_percent_of_the_mean_size": 9.7, "mean_absolute_difference_in_changes_between_members_as_percent_of_their_mean_size": 26.6}, "PBEsol against r²SCAN+rVV10": {"on_each_member's_sign": {"agree": 2, "disagree": 0}, "on_each_pair's_order": {"agree": 1, "disagree": 0}, "mean_difference": 2.4, "mean_absolute_difference_as_percent_of_the_mean_size": 11.8, "mean_absolute_difference_in_changes_between_members_as_percent_of_their_mean_size": 36.4}, "LDA against r²SCAN+rVV10": {"on_each_member's_sign": {"agree": 2, "disagree": 0}, "on_each_pair's_order": {"agree": 1, "disagree": 0}, "mean_difference": 3.9, "mean_absolute_difference_as_percent_of_the_mean_size": 19.2, "mean_absolute_difference_in_changes_between_members_as_percent_of_their_mean_size": 18.2}}}, {"quantity": "the wurtzite phase's C33, in GPa", "methods_and_checks": ["DFT, for one domain at 0 K, from structures that the learned potential PET-MAD proposed. Each functional has its own relaxations. Against measurements, the stiffness of stress-free cells in r²SCAN+rVV10 had errors of −16 to +14% (19 values) in AlN and its alloys."], "members": [{"member": "Mg", "r²SCAN+rVV10": 77.0, "r²SCAN": 99.0, "HSE06": 96.0}, {"member": "Ca", "r²SCAN+rVV10": 148.0, "r²SCAN": 149.0, "HSE06": 150.0}, {"member": "Zn", "r²SCAN+rVV10": 184.0, "r²SCAN": 189.0, "PBEsol": 167.0, "LDA": 170.0, "HSE06": 188.0}, {"member": "Be", "r²SCAN+rVV10": 179.0, "r²SCAN": 180.0, "PBEsol": 157.0, "LDA": 161.0, "HSE06": 178.0}], "agreement": {"margin": 1.5, "all methods": {"on_each_member's_sign": {"agree": 4, "disagree": 0}, "on_each_pair's_order": {"agree": 6, "disagree": 0}}, "r²SCAN against r²SCAN+rVV10": {"on_each_member's_sign": {"agree": 4, "disagree": 0}, "on_each_pair's_order": {"agree": 6, "disagree": 0}, "mean_difference": 7.25, "mean_absolute_difference_as_percent_of_the_mean_size": 4.9, "mean_absolute_difference_in_changes_between_members_as_percent_of_their_mean_size": 19.0}, "HSE06 against r²SCAN+rVV10": {"on_each_member's_sign": {"agree": 4, "disagree": 0}, "on_each_pair's_order": {"agree": 6, "disagree": 0}, "mean_difference": 6.0, "mean_absolute_difference_as_percent_of_the_mean_size": 4.4, "mean_absolute_difference_in_changes_between_members_as_percent_of_their_mean_size": 17.6}, "PBEsol against r²SCAN+rVV10": {"on_each_member's_sign": {"agree": 2, "disagree": 0}, "on_each_pair's_order": {"agree": 1, "disagree": 0}, "mean_difference": -19.5, "mean_absolute_difference_as_percent_of_the_mean_size": 10.7, "mean_absolute_difference_in_changes_between_members_as_percent_of_their_mean_size": 100.0}, "LDA against r²SCAN+rVV10": {"on_each_member's_sign": {"agree": 2, "disagree": 0}, "on_each_pair's_order": {"agree": 1, "disagree": 0}, "mean_difference": -16.0, "mean_absolute_difference_as_percent_of_the_mean_size": 8.8, "mean_absolute_difference_in_changes_between_members_as_percent_of_their_mean_size": 80.0}}}]}